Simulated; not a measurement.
{"formula": "Na3PdO4", "space_group": "P2/c", "property": "band gap", "method": {"name": "HSE06, without phonons or spin–orbit coupling", "program": "dft", "known_error": "We have no test on such magnets, and in our tests on 44 magnetic insulators of 3d metals HSE06 missed the measured gap by 0.7 eV on average."}, "notes": ["The least direct gap is taken within one spin.", "HSE06's band edges were sought on its k-mesh, at points where the ground state's bands lie at or near their edges, and where its own levels pointed to a narrower gap. So a place that symmetry doesn't fix is usually taken from those bands, and is only rough.", "Coordinates of k are in the reciprocal axes of the conventional cell.", "The remaining notes are on the crystal's structure and ground state.", "Without a U, r²SCAN can turn an insulating oxide or halide with moments into a metal.", "r²SCAN can give a metal moments that are too large, or that the real one lacks, and can choose the wrong order."], "caution": "Some of these results are doubtful; see the notes after them.", "values": {"band_gap_eV": 0.63, "gap_type": "indirect", "valence_top_at": "near k = (0.27, 0, 0.4)", "conduction_bottom_at": "Γ", "least_direct_gap_eV": 0.66, "least_direct_gap_at": "Γ", "sizes_of_the_largest_moments_within_atomic_spheres_μB": {"Pd": 0.28, "O": 0.28}}, "structure": {"cell": {"a": 5.657, "b": 6.414, "c": 5.389, "beta": 109.57}, "sites": [["Na", "2e", 0, 0.119, 0.25], ["Na", "2e", 0, 0.6194, 0.25], ["Na", "2f", 0.5, 0.3817, 0.25], ["Pd", "2f", 0.5, 0.8772, 0.25], ["O", "4g", 0.2758, 0.3343, 0.5343], ["O", "4g", 0.2993, 0.1044, 0.9974]], "relaxed_in": "r²SCAN", "starting_structure": "a calculated one from the Alexandria database"}, "ground_state": {"method": "r²SCAN", "program": "dft", "energy_above_hull_meV_per_atom": 73, "band_gap_eV": 0.0, "magnetic_order": "ferromagnetic"}, "notes_on_the_results": {"notes": ["Both edges belong to the minority spin.", "HSE06 can hold up moments and open a false gap in a compound of a 4d or 5d metal that is really a metal, as many ruthenates and molybdates are.", "The structure was relaxed as a metal's, since r²SCAN leaves it no gap."]}, "run_times": {"this_property": ["HSE06 single point with band energies, 2 runs (16 atoms, 90 k-points, spin-polarised): 54 s (bands at 17 k-points) and 2.3 min (bands at 5 k-points) on 16 vCPUs.", "PBEsol+U single point (16 atoms, 20 k-points, spin-polarised): 5 s on 4 vCPUs (AMD EPYC).", "HSE06 single point (16 atoms, 90 k-points, spin-polarised): 1.8 min on 16 vCPUs (Intel Xeon).", "Together these used 81 vCPU-minutes."]}}